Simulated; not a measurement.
{"material": "amorphous In₄₇Ga₃₇Zn₁₆ oxide", "nominal_atomic_percent": {"Ga": 15.29, "In": 19.42, "O": 58.68, "Zn": 6.61}, "how_its_cells_were_made": "The learned potential PET-MAD-S 1.6 cooled 6 melts of about 98 atoms (starting temperature 3300 to 3600 K) at 73 to 78 K/ps, with its pressure corrected to DFT's, to 45% of their starting temperature, and then to 300 K in a few ps. VASP, in r²SCAN+rVV10 without spin, then relaxed each glass's atoms and volume at 0 K. Springs kept the hot anions from pairing. So fast a quench leaves more disorder than a real glass has, and the composition may really crystallise or unmix.", "cell": "Number 5 of 6. One cell's values scatter about the glass's.", "atoms_in_the_cell": {"Ga": 15, "In": 19, "O": 58, "Zn": 7}, "structure": {"method": "A learned potential's quench, last relaxed in r²SCAN+rVV10 by our DFT code.", "cubic_cell_side_angstrom": 10.815, "positions_angstrom": {"Ga": [[4.69, 0.24, 6.26], [3.03, 0.38, 1.53], [2.28, 9.58, 4.74], [4.86, 7.82, 4.82], [9.89, 7.83, 9.6], [1.25, 4.08, 8.92], [7.08, 1.49, 10.38], [2.13, 8.32, 9.53], [2.72, 5.35, 4.13], [9.39, 2.28, 8.72], [1.8, 2.19, 3.37], [9.81, 10.79, 10.61], [7.75, 10.35, 4.75], [6.13, 9.83, 1.76], [6.26, 4.0, 1.35]], "In": [[4.84, 2.61, 3.91], [3.53, 3.43, 0.62], [3.49, 7.88, 1.69], [7.63, 10.36, 7.75], [6.21, 3.83, 8.71], [3.34, 3.49, 6.81], [10.53, 1.24, 5.81], [10.46, 8.72, 6.79], [7.63, 6.6, 7.12], [4.61, 0.09, 9.58], [10.58, 4.95, 6.38], [7.73, 3.05, 5.8], [8.15, 1.7, 2.62], [1.72, 0.64, 8.64], [1.26, 5.58, 0.85], [6.81, 8.06, 10.08], [10.7, 10.42, 2.87], [10.25, 4.34, 3.32], [0.65, 7.36, 3.57]], "O": [[6.9, 2.74, 3.99], [4.7, 3.99, 2.34], [4.97, 7.15, 0.28], [8.49, 0.56, 9.43], [2.51, 6.19, 2.54], [3.35, 7.48, 8.4], [4.53, 4.71, 7.88], [2.29, 2.6, 8.38], [10.45, 6.1, 2.12], [10.57, 3.38, 7.81], [6.31, 6.56, 8.74], [3.59, 0.1, 7.69], [6.83, 10.66, 3.21], [0.24, 10.74, 7.35], [0.58, 7.95, 8.56], [5.34, 4.24, 10.56], [0.86, 5.53, 4.58], [4.25, 9.83, 1.55], [0.03, 1.41, 9.91], [10.25, 9.07, 0.11], [9.11, 4.38, 5.02], [5.87, 9.43, 8.64], [8.69, 9.48, 6.05], [8.14, 3.19, 9.81], [4.68, 2.07, 5.93], [1.96, 8.94, 3.0], [9.63, 6.75, 6.75], [9.3, 0.4, 1.48], [0.08, 4.3, 10.41], [5.95, 1.7, 8.91], [6.14, 7.69, 6.1], [2.62, 4.83, 10.17], [3.04, 3.65, 4.66], [1.15, 0.19, 4.6], [2.54, 10.05, 9.98], [9.83, 8.6, 3.21], [1.91, 7.49, 0.31], [6.5, 0.07, 6.06], [1.23, 0.87, 1.85], [1.69, 3.5, 1.9], [3.57, 1.45, 0.12], [3.58, 6.55, 5.26], [4.04, 9.55, 5.22], [0.41, 2.71, 4.44], [8.46, 8.52, 8.61], [8.73, 1.63, 7.0], [7.3, 8.39, 1.29], [6.32, 10.64, 0.11], [9.5, 3.19, 1.79], [7.49, 5.26, 1.66], [9.16, 0.71, 4.24], [5.21, 7.73, 3.06], [1.32, 8.2, 5.63], [7.43, 4.49, 7.19], [6.71, 2.23, 1.22], [8.95, 6.63, 10.58], [1.67, 5.1, 7.32], [3.43, 1.31, 3.14]], "Zn": [[8.95, 4.69, 0.24], [9.21, 7.75, 1.51], [2.39, 6.84, 6.82], [4.3, 5.89, 9.58], [6.29, 6.72, 1.82], [5.07, 7.91, 7.72], [0.26, 2.5, 0.79]]}}, "density": {"method": "The volume that VASP's r²SCAN+rVV10 gave after the learned potential's quench.", "known_error": "It was 4% from the measured density (root mean square) in 45 oxide glasses and dense films.", "g_per_cm3": 6.05}, "thermal_conductivity": {"method": "Calculated by the harmonic theory of Allen and Feldman, in r²SCAN+rVV10 without spin, by our plane-wave PAW DFT code. That relaxed the cell's atoms again at its volume, to 0.003 eV/Å, and found its force constants by perturbation theory, at 500 eV and Γ. They were interpolated to 4×4×4 wavevectors, with the long-ranged forces of the Born charges. A mode's diffusivity sums its couplings to the others by the heat flux, and we gave that sum's delta function a Gaussian's standard deviation of 0.99 meV, which is four spacings of the lower half of the modes. The modes have Bose–Einstein statistics, and the structure is frozen at every temperature. Anharmonicity, the long free paths of sound waves, any electrons' heat and a film's interfaces are left out.", "known_error": "It usually reads low, and it failed its check on films. For about 55 bulk oxide glasses at room temperature, it gave a median 0.8 of the measured value, and 0.65 to 1.1 for eight in ten. About a quarter of those were measured as diffusivities, which we multiplied by our own heat capacities. For 19 oxide and nitride films the median was 0.8 too, but that range was 0.5 to 1.6, and it predicted the changes between one laboratory's films no better than assuming none. In–Zn and In–Ga–Zn oxides read 0.45 to 0.75, and no oxide of Hf or Zr could be checked. Other temperatures are nearly unchecked, and the cold values can be much lower still, as Si₃N₄'s was at 100 K.", "cautions": ["Some of these results are doubtful; see the notes after them."], "at_300_k_w_per_m_k": 0.781, "along_x_y_and_z_at_300_k_w_per_m_k": [0.776, 0.771, 0.796], "by_temperature_w_per_m_k": {"100 K": 0.453, "150 K": 0.589, "200 K": 0.678, "250 K": 0.739, "300 K": 0.781, "400 K": 0.832, "500 K": 0.859, "600 K": 0.876}, "notes_on_the_results": {"cautions": ["In this cell, the Bragg reflections are near or over our limit for a glass, so there may be some crystalline order."]}}, "dielectric_response": {"method": "Perturbation theory in r²SCAN+rVV10 by our DFT code, on a shifted 2×2×2 mesh, with the ions' part from the harmonic modes at Γ. One soft mode can dominate that part in a cell.", "known_error": "These weren't themselves checked against measurements. In 356 oxide cells both constants were a median 2% above those of a method in VASP, whose static constant erred by about 25% against measured oxides. That one was 1.6 to 1.8 times too high for five of nine films with much La or Zr, and only 0.4 to 0.6 of the four highest measured constants, those of Nb₂O₅, SrTa₂O₆, LaLuO₃ and a bismuth borate.", "electronic_dielectric_constant": 4.07, "static_dielectric_constant": 15.6, "mean_born_charges_e": {"Ga": 2.89, "In": 3.2, "O": -2.06, "Zn": 2.21}}, "run_times": ["r²SCAN+rVV10 relaxation, perturbation theory with a field and Allen–Feldman sums in our DFT code (99 atoms): 671 s on 16 vCPUs (AMD EPYC)."]}